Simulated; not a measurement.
{"formula": "Cu2TiGa", "space_group": "F-43m", "property": "orbital make-up of the electronic states", "method": {"name": "r²SCAN, with Löwdin's projections of the states", "program": "our DFT code", "known_error": "In our tests on 61 crystals, our DFT code and VASP agreed within 0.05 eV on a centre and 1 point on a share nine times in ten, but another choice of orbitals often changes a share by 10 to 60% of itself, and typically moves a centre by 0.1 eV, or by 0.3 for an early metal's d and 0.7 for a metal's p."}, "notes": ["Our DFT code projects the states on free atoms' orbitals, made orthogonal by Löwdin's method, and our own script averages over energy, so counts and shares are approximate.", "A shell's centre is the mean energy of the middle 80% of its filled states, over all its element's atoms, and its marks are the means around their 10% and 90% points. Its count includes its share of the bonds, so a formally empty shell has one too.", "Energies are from the Fermi level, and states are counted down to −12 eV, or −17 for Ti 3d, Ga 4s and Ga 4p. A shell may have gaps between its marks, so its centre is a mean and needn't be a level. Weight in a distant band can pull a mark far out, and the centre too.", "Densities of states are of both spins, and are converged to about 5%, except beside narrow peaks and in dips. Those at the Fermi level are averaged over about 0.1 eV, so beside a steep edge they take in its tail.", "The rest of the states lies in shells that aren't named, such as most elements' outer s, or in no orbital, as between the atoms. Most metals' empty p shells aren't projected on, so their neighbours' counts and shares take in part of that weight."], "caution": "The crystal's structure or ground state is in some doubt; see the notes after the results.", "values": {"filled_shells": {"Cu 3d": {"electrons_per_atom": 9.7, "centre_eV": -3.57, "lower_mark_eV": -4.5, "upper_mark_eV": -2.5}, "Ti 3d": {"electrons_per_atom": 3.1, "centre_eV": -2.17, "lower_mark_eV": -5.4, "upper_mark_eV": -0.4}, "Ga 4s": {"electrons_per_atom": 1.3, "centre_eV": -7.31, "lower_mark_eV": -9.3, "upper_mark_eV": -2.5}, "Ga 4p": {"electrons_per_atom": 2.8, "centre_eV": -3.59, "lower_mark_eV": -6.4, "upper_mark_eV": -1.0}}, "states_at_the_fermi_level_per_eV_per_atom": 0.51, "mean_states_per_eV_per_atom_in_ranges_from_the_fermi_level": {"−1.5 to 0 eV": 0.46, "−0.3 to 0 eV": 0.38, "0 to 0.3 eV": 0.51, "0 to 1.5 eV": 0.8}, "shares_at_the_fermi_level_percent": {"Ti 3d": 64, "Ga 4p": 15, "Cu 3d": 13, "Ga 4s": 1, "the rest": 8}, "states_at_the_fermi_level_per_eV_per_atom_of_its_element": {"Cu 3d": 0.14, "Ti 3d": 1.31, "Ga 4s": 0.013, "Ga 4p": 0.3}}, "structure": {"cell": {"a": 5.98}, "sites": [["Cu", "4a", 0, 0, 0], ["Cu", "4c", 0.25, 0.25, 0.25], ["Ti", "4b", 0.5, 0.5, 0.5], ["Ga", "4d", 0.75, 0.75, 0.75]], "relaxed_in": "r²SCAN", "starting_structure": "a calculated one from the Open Quantum Materials Database"}, "ground_state": {"method": "r²SCAN", "program": "our DFT code", "energy_above_hull_meV_per_atom": 81, "magnetic_order": "none"}, "notes_on_the_results": {"notes": ["Within 1.5 eV of the Fermi level the density of states, per eV and atom and averaged over about 0.1 eV, is highest (1.76) at +0.90 eV. It stays above half of that from +0.68 to +1.13 eV. Within 1.5 eV of the Fermi level it is lowest (0.27) at −0.40 eV.", "The remaining notes are on the crystal's structure and ground state.", "Another structure of this formula, one from the Materials Project in space group Fm-3m, lies 62 meV per atom below the crystal."]}, "run_times": {"this_property": ["Our DFT code, r²SCAN single point with density of states (4 atoms, 10×10×10 k-mesh, 19×19×19 k-mesh for the density of states): 47 s on 4 vCPUs (Intel Xeon)."]}}